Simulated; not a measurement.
{"fragment": "AlH(CH3)", "formula": "AlCH4", "covered_by": "Co*, 16 in the cell, or 17.6 a nm²", "face": "CoAl(110)", "about": "Part of a network of reactions for the thermal atomic layer deposition of CoAl on itself. The slab was cut from the crystal at rev-vdW-DF2's lattice (a = 2.839 Å), and is 6.2 Å thick, with its lowest 50% of atoms held and Al and Co outermost. It's the face that NiAl and RhAl have lowest in rev-vdW-DF2, and its surface energy is 5% above that of CoAl's own lowest, (210), at the middle of the film's range of chemical potentials. In rev-vdW-DF2's tests of this slab with Cl, CO and an adatom, a finer k-mesh than the energies' moved an energy of adsorption by up to 0.02 eV (0.8%), a wider cell (where the site was the same) by 0.006 eV (0.3%), and more held layers by 0.04 eV (1.9%), where the percentages are of those energies' mean size. The clean slab has no moment in rev-vdW-DF2, but r²SCAN+rVV10 has a magnetic state that is 41 meV an atom lower, which isn't used.", "method": "Plane-wave PAW DFT in our DFT code. rev-vdW-DF2 made the structures and vibrations, from starts that learned potentials proposed, and r²SCAN+rVV10, optB88-vdW and RPBE are single points on those structures. optB88-vdW is close kin to rev-vdW-DF2, so their agreement shows little. RPBE has no dispersion, so it binds large fragments too weakly, to the slab and to each other. A star marks what is adsorbed. Energies are electronic, with no zero-point energy unless they say so. PET-MAD ran with D3 dispersion. The slab is Al32Co32, with its lowest 32 atoms held, in a cell of 0.91 nm² by 25 Å, with a dipole correction. Its k-mesh is 2×2 shifted for structures and 3×3 shifted for energies, which are extrapolated from a Gaussian smearing of 0.2 eV. Each energy had a search for lower electronic states. rev-vdW-DF2's also tested for a magnet, and the other methods have spin only where it found one. In a bond or a structure the slab's atoms are marked (s) and the layer's (l), and z is from the slab's highest atom under the layer alone. Atoms count as bonded within 1.22 times the sum of their covalent radii plus 0.1 Å, and hollows of different stacking aren't told apart. The layer serves as the surface. Its atoms stay near their places in the lowest arrangement found in which all touch the slab, and none of the slab's moves by over about 1.8 Å. Each energy is taken against that layer alone. Whatever the equation names is added to the whole layer. Whether such a layer would form, or last at a process's temperature, isn't tested here.", "the_layer_alone_in_rev-vdW-DF2": {"copies_by_their_bonds": {"Co to 2 Al and 2 Co": 16}, "contacts_of_bonding_length_between_copies": {"Co–Co": 32}}, "known_errors": ["Against 9 binding energies of H, O and small molecules on Ru, Rh and Ir, derived from measurements, the mean absolute error was 0.33 eV (29% of the mean size) in rev-vdW-DF2, 0.49 (43%) in r²SCAN+rVV10, 0.33 (29%) in optB88-vdW and 0.29 (25%) in RPBE. In rev-vdW-DF2, all of them were too strong. RPBE's error is mostly that of NH₃ and two alkanes, which it binds too weakly or not at all. In rev-vdW-DF2, 7 differences between them of over 0.2 eV (0.61 on average) were 25% off, and 100% had the right sign. So rev-vdW-DF2 missed our pass mark (0.2 eV and 25%, with differences under 50% off and 85% right in sign). Trends between faces are barely tested. No measured case had a halogen, a precursor or a large ligand, or was on Mo or a compound.", "In all 26 whole reactions that were checked against tabulated enthalpies (of metal halides, carbonyls and RuO₄), all four methods put the way from the gaseous precursor to the film too far uphill, by a mean 1.6 to 1.9 eV a molecule (47% to 57% of the mean size). Their spread doesn't show this error, and how it's shared among the steps is unknown.", "That check is of clean faces. Among spectators only two values were checked, water's binding among O on Ru and CO's barrier to burning among O on Rh (with 0.44 of a layer, against the measured 0.5), and the mean absolute error was 0.18 eV (20% of the mean size) in rev-vdW-DF2, 0.33 (37%) in r²SCAN+rVV10, 0.18 (21%) in optB88-vdW and 0.27 (30%) in RPBE. These are too few for a pass.", "A lower arrangement may exist. A fragment that is no step's reactant has seldom had such a start.", "Of 161 random states and tops on covered faces, a search twice as long from another seed found one lower by over 0.1 eV for 29 (18%), by 1.12 eV at most, and only a higher one for 25. It found one for 1 of the 2 that had none.", "In 14 random cases with no spin in the narrower cells, VASP's r²SCAN+rVV10 gave the saddles' heights over their two ends within 0.008 eV of this program's on average (1.0% of their mean size), and 0.04 eV at worst."], "search": "The learned potential PET-MAD relaxed 40 starts, and then 16 changes to the lowest. Another learned potential relaxed the lowest again, with more starts. DFT relaxed 3 of the proposed structures.", "outcome": "No minimum was found in which it and the layer both stay whole. In rev-vdW-DF2 the lowest of the starts that broke gave AlH* + CH3*.", "run_times": ["a search for a fragment's layers with the learned potential PET-MAD (85 atoms): 2,120 s on 16 vCPUs (AMD EPYC).", "anneals by molecular dynamics, and relaxations with a learned potential, and not DFT (80 atoms): 112 s on one shared H100.", "relaxations with a learned potential, and not DFT, 2 runs (80 to 86 atoms): 1 to 6 s each on one shared H100.", "rev-vdW-DF2 relaxation of a slab in our DFT code, 7 runs (80 to 86 atoms): 163 to 724 s each on 16 vCPUs (AMD EPYC, Intel Xeon).", "rev-vdW-DF2 single point on a slab in our DFT code, with a search for lower electronic states, 4 runs (80 atoms): 45 to 337 s each on 16 vCPUs (AMD EPYC).", "a search for a fragment's poses with the learned potential PET-MAD (86 atoms): 217 s on 16 vCPUs (Intel Xeon).", "r²SCAN+rVV10 single point on a slab in our DFT code, with a search for lower electronic states (80 atoms): 191 s on 16 vCPUs (Intel Xeon).", "optB88-vdW single point on a slab in our DFT code, with a search for lower electronic states (80 atoms): 712 s on 16 vCPUs (Intel Xeon).", "RPBE single point on a slab in our DFT code, with a search for lower electronic states (80 atoms): 169 s on 16 vCPUs (AMD EPYC)."]}